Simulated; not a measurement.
{"formula": "AgCrGeS3", "space_group": "Cmcm", "property": "magnetic ground state among collinear orders", "method": {"name": "r²SCAN", "program": "dft", "known_error": "On insulators without a U in our tests, it told rightly whether a magnet has a net moment or is an antiferromagnet in 124 of 135, missed measured ordered moments by 0.4 μB on average, and gave an order to 9 of 22 that really have none. Its competing phases and elements may have used one too. Put on one zero, their energies agreed within 0.13 meV per atom in nine of ten, but about one magnetic run in fifty ended in another state."}, "notes": ["The moments are spins alone, and a site's is that within a sphere whose radius is about 0.4 of its atom's shortest bond.", "A label such as S2 counts that element's sites, in the structure's order."], "caution": "Some of these results are doubtful; see the notes after them.", "structure": {"cell": {"a": 3.492, "b": 14.06, "c": 9.545}, "sites": [["Ag", "4c", 0, 0.3126, 0.25], ["Cr", "4a", 0, 0, 0], ["Ge", "4c", 0, 0.6582, 0.25], ["S", "4c", 0, 0.0411, 0.25], ["S", "8f", 0, 0.3838, 0.0173]], "relaxed_in": "r²SCAN", "starting_structure": "a calculated one from the Open Quantum Materials Database"}, "values": {"magnetic_order": "antiferromagnetic", "kind_of_order_is_decided_in_this_method": true, "net_moment_μB_per_formula_unit": 0.0, "site_moments_μB": {"Cr": [2.71, -2.71], "S2": [0.04, -0.04]}, "list_of_orders": [{"order": "the ground state's order (spins opposed in none of the Cr–Cr pairs at 3.49 Å, all at 4.77 Å and none at 7.24 Å)", "energy_meV_per_magnetic_atom": -8.3}, {"order": "spins opposed in none of the Cr–Cr pairs at 3.49 Å, all at 4.77 Å and all at 7.24 Å", "energy_meV_per_magnetic_atom": -7.1}, {"order": "spins opposed in none of the Cr–Cr pairs at 3.49 Å, none at 4.77 Å and all at 7.24 Å", "energy_meV_per_magnetic_atom": -6.1}, {"order": "spins opposed in none of the Cr–Cr pairs at 3.49 Å, half at 4.77 Å and all at 7.24 Å", "energy_meV_per_magnetic_atom": -5.7}, {"order": "parallel spins", "energy_meV_per_magnetic_atom": 0}]}, "ground_state": {"method": "r²SCAN", "program": "dft", "energy_above_hull_meV_per_atom": 70}, "notes_on_the_results": {"notes": ["By their coarse meshes of k-points, the list's energies can be several meV off.", "Spins are parallel out to 3.49 Å, and opposed in all of the Cr–Cr pairs at 4.77 Å and in all at 5.91 Å. The spins form alternating (001) layers, 4.8 Å apart. The pairs that S bridges at over 140° are Cr–S–Cr at 4.77 Å (153°), all opposed.", "This is the lowest state found from 11 collinear starts. The list's distances and energies, per Cr, are from rougher runs with fewer k-points, on the structure relaxed from parallel spins. With the full k-points, and relaxed only where that promised a gain, this state lies 8.2 meV per Cr below parallel spins. Relaxing this order promised next to no gain, so its structure is the one to which the parallel start relaxed. In rougher runs, whose k-points may differ, another magnetic order lies only 2.2 meV per Cr above the one that is given, and has a gap in r²SCAN that is about 0.4 eV narrower. The list leaves out further states, from −3.1 up.", "Without a U, the gap in r²SCAN of a compound with moments on an open d shell can be several times too narrow."]}}